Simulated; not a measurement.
{"formula": "VP4O12", "space_group": "P2_1", "property": "relaxed structure and formation energy", "method": {"name": "r²SCAN+U (U = 1 eV on V)", "program": "dft", "known_error": "On oxides and halides with a U in our tests, it missed measured formation enthalpies by 0.03 eV per atom and volumes by 1% on average. Its competing phases and elements may have used one too. Put on one zero, their energies agreed within 0.13 meV per atom in nine of ten, but about one magnetic run in fifty ended in another state."}, "notes": ["A learned potential took the relaxation's first steps, and DFT finished it. No distortion of lower symmetry was looked for, except any that an order of spins or orbitals brings, so the crystal may be unstable against one.", "The hull is built from a list of measured and predicted phases of these elements, in the same method. Most of those were relaxed by a learned potential and then loosely by DFT, which in a few left the potential's cell as it was.", "The energies of the metals with a U, and of O₂, F₂ and Cl₂, each have a shift that is fitted to measured formation enthalpies.", "A label such as P1 counts that element's sites, in the structure's order.", "The formation energy is relative to V's fitted energy, black P (measured enthalpies usually start from red P or else from white P, which lies higher) and O₂'s fitted energy.", "The relaxed crystal is itself among the listed phases, one from the Materials Project.", "In our tests on six oxides and oxyhalides of Ti or V with one d electron, the gap in r²SCAN with a U was 0.1 to 0.7 eV too narrow in three, but about 0.8 too wide in the three whose measured gaps are only 0.1 to 0.2 eV.", "r²SCAN+U can choose the wrong magnetic order, or give one to a crystal that really has none.", "A U can give moments to a compound with one d electron that really has none, as it does the metal SrVO₃, and VO₂, whose ions really pair."], "caution": "Some of these results are doubtful; see the notes after them.", "structure": {"cell": {"a": 5.126, "b": 13.47, "c": 7.275, "beta": 101.19}, "sites": [["V", "2a", 0.0034, -0.0005, 0.0054], ["P", "2a", 0.2811, 0.5947, 0.3723], ["P", "2a", 0.3802, 0.9479, 0.4038], ["P", "2a", 0.4745, 0.3623, 0.9333], ["P", "2a", 0.48, 0.138, 0.9419], ["O", "2a", 0.1315, 0.6823, 0.4038], ["O", "2a", 0.1327, 0.5118, 0.2455], ["O", "2a", 0.1442, 0.9887, 0.2601], ["O", "2a", 0.2057, 0.3776, 0.9803], ["O", "2a", 0.2133, 0.1223, 0.9916], ["O", "2a", 0.2932, 0.5802, 0.9457], ["O", "2a", 0.302, 0.9233, 0.9603], ["O", "2a", 0.3324, 0.9008, 0.5728], ["O", "2a", 0.4224, 0.542, 0.5594], ["O", "2a", 0.4411, 0.7509, 0.0285], ["O", "2a", 0.4596, 0.3773, 0.7161], ["O", "2a", 0.4666, 0.1186, 0.7266]], "relaxed_in": "r²SCAN+U (U = 1 eV on V)", "before_relaxation": {"source": "a calculated one from the Alexandria database", "space_group": "P2_1", "cell": {"a": 5.204, "b": 13.666, "c": 7.394, "beta": 101.13}, "sites": [["V", "2a", 0.0034, 0, 0.0028], ["P", "2a", 0.2807, 0.5933, 0.3763], ["P", "2a", 0.3743, 0.9475, 0.401], ["P", "2a", 0.4768, 0.3627, 0.9331], ["P", "2a", 0.4825, 0.1388, 0.9371], ["O", "2a", 0.1295, 0.6784, 0.4141], ["O", "2a", 0.1355, 0.5111, 0.2489], ["O", "2a", 0.1447, 0.99, 0.2566], ["O", "2a", 0.2108, 0.3792, 0.9804], ["O", "2a", 0.2176, 0.1215, 0.9852], ["O", "2a", 0.2903, 0.5828, 0.9504], ["O", "2a", 0.2983, 0.9209, 0.9588], ["O", "2a", 0.3196, 0.899, 0.5648], ["O", "2a", 0.4274, 0.5401, 0.5593], ["O", "2a", 0.4453, 0.7513, 0.031], ["O", "2a", 0.4634, 0.3779, 0.718], ["O", "2a", 0.4713, 0.1206, 0.7234]]}}, "values": {"formation_energy_eV_per_atom": -2.343, "energy_above_hull_meV_per_atom": 20, "band_gap_eV": 1.41, "gap_is_direct": false, "least_direct_gap_eV": 1.46, "density_g_per_cm3": 2.47, "volume_Å3_per_atom": 14.49, "magnetic_order": "ferromagnetic", "kind_of_order_is_decided_in_this_method": false, "net_moment_μB_per_formula_unit": 1.0, "dimensions_of_bonding": 3, "is_polar": true, "nearest_neighbours_Å": {"P–O": 1.45, "V–O": 1.83}, "neighbours": {"V": "6 O at 1.83 to 1.99 Å [VO₆ octahedron]", "P1, P2, P3 and P4": "4 O at 1.45 to 1.63 Å", "O1 and O8": "1 P at 1.45 Å", "O2, O3, O4, O5, O6 and O7": "1 P at 1.49 to 1.55 Å and 1 V at 1.83 to 1.99 Å (P–O–V 131 to 144°)", "O9, O10, O11 and O12": "2 P at 1.57 to 1.63 Å (126 to 147° apart)"}, "lowest_mixture_of_other_formulas": [{"formula": "VP2O7", "space_group": "P-1", "share_of_atoms": 0.588, "formation_energy_eV_per_atom": -2.462, "structure_is_from": "Alexandria"}, {"formula": "P2O5", "space_group": "Pnma", "share_of_atoms": 0.412, "formation_energy_eV_per_atom": -2.224, "structure_is_from": "the Materials Project"}], "energy_above_that_mixture_meV_per_atom": 20}, "notes_on_the_results": {"notes": ["Another state ties with parallel spins, which are shown by convention.", "The lowest orders that were compared lie within 1 meV per magnetic atom of each other, so in this method the crystal would order only below about 10 K, if at all, unless other pairs of spins couple more strongly.", "Through its 6 O, V shares corners with 6 P. Through their 4 O, P1 and P2 each share corners with 1 V and 2 P (P–O–P 126 to 133°). Through their 4 O, P3 and P4 each share corners with 2 V and 2 P (P–O–P 126 to 147°).", "Another structure of this formula, one from the Materials Project in space group Pbcn, lies 2 meV per atom below the crystal, which counts as a tie, and its volume is about 5% smaller.", "The magnetic order is undecided, since the lowest states are too close to rank with confidence.", "The gap depends on the order: in r²SCAN+U and on the same k-points, another state, with opposed spins and no net moment, has a gap that is 0.24 eV wider.", "Occupations of the d shells' natural orbitals, out of 1 for each spin, with U = 1 eV on V: V, majority 0.99, 0.34, 0.27, 0.25, 0.20 and minority 0.29, 0.26, 0.18, 0.16, 0.10.", "The electrons with a U may settle in several states, and this is the lowest that a search found in this cell.", "The band gap is indirect, from the zone-boundary point k = (0.5, 0, 0) to the zone-boundary point k = (0, 0, 0.5). Both edges of the gap belong to the majority spin. The least direct gap within one spin lies at the zone-boundary point k = (0.5, 0, −0.5). Here k is in the reciprocal axes of the conventional cell."]}, "run_times": {"relaxation_and_ground_state": ["The learned potential PET-OMat, first guess at the structure, which DFT may not use (34 atoms): 16 s on 4 vCPUs (AMD EPYC).", "r²SCAN+U single point, 18 runs (spin-polarised): from 12 s (34 atoms, 20 k-points, light settings) to 83 s (68 atoms, 40 k-points) on 16 vCPUs (AMD EPYC), summing to 7.1 min.", "r²SCAN+U single point, 5 runs (34 atoms, 12 k-points, light settings): from 21 s to 40 s (spin-polarised) on 4 vCPUs (AMD EPYC), summing to 2.7 min.", "r²SCAN+U search for the lowest filling of the orbitals, 2 runs (34 atoms, 6 k-points, spin-polarised, light settings): 31 s to 3.0 min each on 4 vCPUs (AMD EPYC).", "r²SCAN+U relaxation (34 atoms, 24 k-points, spin-polarised, 8 steps): 57 s on 16 vCPUs (AMD EPYC).", "r²SCAN+U single point with band energies, 2 runs (34 atoms, 80 k-points, spin-polarised): 96 s (bands at 49 k-points) and 2.1 min (bands at 91 k-points) on 16 vCPUs (AMD EPYC).", "Together these used 3.6 vCPU-hours."]}}